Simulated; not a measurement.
{"formula": "LiClO4", "space_group": "Pnma", "property": "Seebeck coefficient against doping and temperature", "of": {"carriers": "electrons"}, "method": {"name": "Boltzmann equation at a constant relaxation time, on HSE06's bands with spin–orbit coupling, as our own script fitted them to its levels and r²SCAN's", "program": "The DFT code and BoltzTraP2 26.3.1", "known_error": "In our only tests with gaps over 1 eV in r²SCAN, on three oxides and TiCoSb, whose gaps reach 2.2 eV, it fell short of all 14 measured coefficients, typically by a third. Our checks add no k-points between the lines that a note describes, so a value can occasionally be off by several times what they show, above all where many bands cross near an edge, as in a supercell."}, "notes": ["Each mass is that of one parabolic band with as many electrons and the same conductivity or Seebeck coefficient.", "The values without an axis are for grains of all orientations side by side.", "While one sign of carrier conducts, the coefficient depends on how the relaxation time changes with energy, and not on its length. The second set of values has scattering in proportion to the density of states, which in doped crystals missed measurements by more, nearly always falling short, and sometimes had the wrong sign.", "The highest power factor is sought among the dopings of 10¹⁷ to 10²¹ per cm³ that give the coefficient the carriers' own sign, and leave the Fermi level within 0.5 eV of the gap.", "Doping only moves the Fermi level in the static crystal's bands, which is crude at 10²¹ per cm³. Phonon drag and polarons are left out, and whether the crystal can be so doped or so heated isn't calculated.", "The remaining notes are on the crystal's structure and ground state.", "The gap in r²SCAN is typically 20 to 30% too narrow, by our tests."], "caution": "The crystal's structure or ground state is in some doubt; see the notes after the results.", "structure": {"cell": {"a": 8.653, "b": 6.776, "c": 4.826}, "sites": [["Li", "4a", 0, 0, 0], ["Cl", "4c", 0.1823, 0.25, 0.4642], ["O", "4c", 0.1301, 0.25, 0.7487], ["O", "4c", 0.3508, 0.25, 0.4545], ["O", "8d", 0.128, 0.0746, 0.3274]], "relaxed_in": "r²SCAN", "starting_structure": "a measured one from the Crystallography Open Database"}, "values": {"net_doping_per_cm3": [1e+18, 1e+19, 1e+20, 1e+21], "seebeck_coefficient_microvolt_per_K": {"300 K": [-461, -266, -101, -27], "600 K": [-553, -356, -172, -55], "900 K": [-610, -412, -222, -83]}, "seebeck_coefficient_with_scattering_by_density_of_states_microvolt_per_K": {"300 K": [-416, -222, -67, -4], "600 K": [-500, -304, -123, -9], "900 K": [-551, -353, -164, -19]}, "seebeck_coefficient_by_axis_microvolt_per_K": {"a": {"300 K": [-463, -269, -103, -31], "600 K": [-557, -361, -177, -63], "900 K": [-618, -420, -231, -92]}, "b": {"300 K": [-459, -264, -99, -20], "600 K": [-547, -350, -165, -38], "900 K": [-598, -401, -209, -59]}, "c": {"300 K": [-460, -266, -101, -27], "600 K": [-552, -355, -171, -56], "900 K": [-609, -412, -222, -88]}}, "conductivity_over_relaxation_time_1e18_per_ohm_m_s": {"300 K": [0.035, 0.35, 3.4, 25], "600 K": [0.033, 0.33, 3.2, 25], "900 K": [0.031, 0.31, 3.0, 23]}, "conductivity_over_relaxation_time_by_axis_1e18_per_ohm_m_s": {"a": {"300 K": [0.042, 0.42, 4.1, 35], "600 K": [0.041, 0.41, 4.0, 35], "900 K": [0.039, 0.39, 3.8, 33]}, "b": {"300 K": [0.033, 0.32, 3.0, 19], "600 K": [0.03, 0.3, 2.8, 18], "900 K": [0.027, 0.27, 2.5, 16]}, "c": {"300 K": [0.032, 0.31, 3.0, 22], "600 K": [0.029, 0.29, 2.8, 22], "900 K": [0.027, 0.27, 2.6, 21]}}, "fermi_level_above_the_conduction_band_bottom_eV": {"300 K": [-0.07, -0.01, 0.09, 0.39], "600 K": [-0.2, -0.08, 0.07, 0.38], "900 K": [-0.36, -0.18, 0.02, 0.35]}, "conductivity_mass_in_electron_masses": {"300 K": [0.8, 0.8, 0.84, 1.1], "600 K": [0.85, 0.85, 0.88, 1.1], "900 K": [0.91, 0.91, 0.94, 1.2]}, "seebeck_mass_in_electron_masses": {"300 K": [0.78, 0.78, 0.79, 0.9], "600 K": [0.79, 0.79, 0.81, 0.93], "900 K": [0.82, 0.82, 0.83, 0.97]}, "highest_power_factor_over_relaxation_time_1e10_W_per_m_K2_s": {"300 K": 3.6, "600 K": 9.8, "900 K": 18}, "doping_at_that_power_factor_per_cm3": {"300 K": 6e+19, "600 K": 2e+20, "900 K": 4e+20}, "seebeck_coefficient_at_that_power_factor_microvolt_per_K": {"300 K": -136, "600 K": -136, "900 K": -134}, "gap_of_these_bands_eV": 8.35}, "ground_state": {"method": "r²SCAN", "program": "dft", "energy_above_hull_meV_per_atom": 64, "magnetic_order": "none"}, "notes_on_the_results": {"notes": ["The bands are r²SCAN's, corrected by a fit to HSE06's own levels at 38 k-points. Near the edges the fit misses a point that is left out of it by about 3 meV, on average.", "The bands have a gap of 8.35 eV, against a gap of 7.00 eV in r²SCAN with spin–orbit coupling.", "Within 0.3 eV of their bottom, the conduction bands have minima at Γ (one valley).", "The sums count the calculated bands' states within 1.2 eV of the band edges, with BoltzTraP2's limit on the Fermi function's argument (fd._FD_XMAX) set to 60. For the second set, our script finds the mean squared velocity at each energy in bins of 0.005 meV, on up to eight randomly shifted k-meshes.", "BoltzTraP2 interpolated the bands from 300 k-points that symmetry leaves distinct, and misses further points near the edges by about 1 meV. The crystal's lattice planes lie up to 8.7 Å apart, so each k-point near a band edge was put on a line of 12 across the zone, at right angles to those planes. As a check, the sums were repeated with lines of half as many, and with a Fourier series that is smoother from one line to the next, each time with other random shifts. That changes the given tables of Seebeck coefficients and conductivities by 5% or less, with a coefficient's size taken as at least 86 μV/K and at most 500.", "The remaining notes are on the crystal's structure and ground state.", "Learned potentials relaxed some other structures of this formula and put them higher, and DFT didn't calculate them, so one may still be lower."]}, "run_times": {"this_property": ["r²SCAN+SOC single point with band energies, 5 runs (24 atoms, 36 k-points): from 9 s (bands at 4 k-points) to 40 s (bands at 87 k-points) on 16 vCPUs, summing to 1.7 min.", "Gaussian-process model of a hybrid's correction to the bands, 3 runs: 1 to 2 s each on 4 vCPUs (AMD EPYC), summing to 5 s.", "HSE06+SOC single point with band energies, 2 runs (24 atoms, 18 k-points, light settings): 88 s (bands at 12 k-points) and 2.3 min (bands at 18 k-points) on 16 vCPUs (AMD EPYC).", "r²SCAN+SOC single point with band energies, 3 runs (24 atoms, 36 k-points, bands at 69 k-points): 30 to 74 s each on 16 vCPUs (Intel Xeon), summing to 2.4 min.", "BoltzTraP2, band interpolation and Boltzmann transport, 3 runs (24 atoms, 17 bands): from 23 s (165 irreducible k-points) to 44 s (300 irreducible k-points) on 4 vCPUs (AMD EPYC), summing to 1.7 min.", "BoltzTraP2, band interpolation and search for valleys (24 atoms, 17 bands, 99 irreducible k-points): 3 s on 4 vCPUs (AMD EPYC).", "Together these used 2.2 vCPU-hours."]}}